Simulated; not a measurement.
{"formula": "K(NH3)2NH2", "space_group": "C222_1", "property": "Seebeck coefficient against doping and temperature", "of": {"carriers": "holes"}, "method": {"name": "Boltzmann equation at a constant relaxation time, on r²SCAN's bands with spin–orbit coupling and without rVV10", "program": "The DFT code and BoltzTraP2 26.3.1", "known_error": "In our only tests with gaps over 1 eV in r²SCAN, on three oxides and TiCoSb, whose gaps reach 2.2 eV, it fell short of all 14 measured coefficients, typically by a third."}, "notes": ["BoltzTraP2 interpolated the bands from 116 k-points that symmetry leaves distinct, and misses further points near the edges by about 1 meV.", "Each mass is that of one parabolic band with as many holes and the same conductivity or Seebeck coefficient.", "The values without an axis are for grains of all orientations side by side.", "While one sign of carrier conducts, the coefficient depends on how the relaxation time changes with energy, and not on its length. The second set of values has scattering in proportion to the density of states, which in doped crystals missed measurements by more, nearly always falling short, and sometimes had the wrong sign.", "Doping only moves the Fermi level in the static crystal's bands, which is crude at 10²¹ per cm³. Phonon drag and polarons are left out, and whether the crystal can be so doped or so heated isn't calculated.", "The remaining notes are on the crystal's structure and ground state.", "The gap in r²SCAN+rVV10 is typically 20 to 30% too narrow, by our tests."], "caution": "Some of these results are doubtful; see the notes after them.", "structure": {"cell": {"a": 6.699, "b": 9.759, "c": 6.514}, "sites": [["K", "4b", 0, 0.0619, 0.25], ["N", "4a", 0.6783, 0, 0], ["N", "8c", 0.2307, 0.1799, 0.912], ["H", "8c", 0.0818, 0.4968, 0.8783], ["H", "8c", 0.1314, 0.3426, 0.4695], ["H", "8c", 0.2072, 0.2829, 0.9378], ["H", "8c", 0.2438, 0.1649, 0.7574]], "relaxed_in": "r²SCAN+rVV10", "starting_structure": "a calculated one from the Materials Project"}, "values": {"net_doping_per_cm3": [1e+18, 1e+19, 1e+20, 1e+21], "seebeck_coefficient_microvolt_per_K": {"300 K": [757, 558, 360, 163], "600 K": [809, 611, 412, 213], "900 K": [834, 635, 436, 237]}, "seebeck_coefficient_with_scattering_by_density_of_states_microvolt_per_K": {"300 K": [721, 523, 325, 133], "600 K": [798, 600, 402, 207], "900 K": [843, 645, 447, 251]}, "seebeck_coefficient_by_axis_microvolt_per_K": {"a": {"300 K": [779, 581, 385, 206], "600 K": [879, 680, 482, 287], "900 K": [897, 698, 500, 300]}, "b": {"300 K": [750, 551, 353, 152], "600 K": [794, 595, 397, 196], "900 K": [818, 620, 421, 221]}, "c": {"300 K": [774, 576, 378, 185], "600 K": [829, 631, 432, 233], "900 K": [846, 648, 449, 249]}}, "conductivity_over_relaxation_time_1e18_per_ohm_m_s": {"300 K": [0.0056, 0.056, 0.55, 5.0], "600 K": [0.0036, 0.036, 0.36, 3.3], "900 K": [0.0026, 0.026, 0.26, 2.5]}, "conductivity_over_relaxation_time_by_axis_1e18_per_ohm_m_s": {"a": {"300 K": [0.00063, 0.0063, 0.062, 0.58], "600 K": [0.00061, 0.0061, 0.061, 0.61], "900 K": [0.00062, 0.0062, 0.062, 0.63]}, "b": {"300 K": [0.012, 0.12, 1.2, 10], "600 K": [0.0069, 0.069, 0.68, 6.2], "900 K": [0.0047, 0.047, 0.47, 4.3]}, "c": {"300 K": [0.0043, 0.043, 0.42, 4.0], "600 K": [0.0032, 0.032, 0.32, 3.1], "900 K": [0.0026, 0.026, 0.26, 2.5]}}, "fermi_level_below_the_valence_band_top_eV": {"300 K": [-0.17, -0.11, -0.05, 0.02], "600 K": [-0.4, -0.28, -0.16, -0.04], "900 K": [-0.64, -0.46, -0.28, -0.1]}, "conductivity_mass_in_electron_masses": {"300 K": [5.1, 5.1, 5.1, 5.6], "600 K": [7.9, 7.9, 7.9, 8.6], "900 K": [11, 11, 11, 11]}, "seebeck_mass_in_electron_masses": {"300 K": [7.7, 7.7, 7.6, 6.9], "600 K": [5.8, 5.8, 5.7, 5.4], "900 K": [4.6, 4.6, 4.6, 4.4]}, "highest_power_factor_over_relaxation_time_1e10_W_per_m_K2_s": {"300 K": 14, "600 K": 15, "900 K": 14}, "doping_at_that_power_factor_per_cm3": {"300 K": 8e+20, "600 K": 1e+21, "900 K": 1e+21}, "seebeck_coefficient_at_that_power_factor_microvolt_per_K": {"300 K": 186, "600 K": 213, "900 K": 237}, "gap_of_these_bands_eV": 3.08}, "ground_state": {"method": "r²SCAN+rVV10", "program": "dft", "energy_above_hull_meV_per_atom": 0, "magnetic_order": "none"}, "notes_on_the_results": {"notes": ["The holes are so heavy that they may hop rather than move in bands, which the calculation assumes.", "The bands have a gap of 3.08 eV, against a gap of 3.08 eV without spin–orbit coupling.", "Within 0.3 eV of their top, the valence bands have maxima at the zone-boundary point k = (0, 1, 0) (one valley) and at the zone-boundary point k = (0, 0, 0.5) (one valley, 0.08 eV lower). Here k is in the reciprocal axes of the conventional cell. Valleys with a barrier of under 15 meV between them count as one.", "The highest power factor is sought among the dopings of 10¹⁷ to 10²¹ per cm³ that give the coefficient the carriers' own sign, and leave the Fermi level within 0.5 eV of the gap. At 600 and 900 K it is still rising at one of those limits."]}, "run_times": {"this_property": ["r²SCAN single point, 2 runs (24 atoms): 7 s (48 k-points) and 18 s (192 k-points) on 4 vCPUs (AMD EPYC).", "r²SCAN single point with band energies (24 atoms, 48 k-points, bands at 71 k-points): 11 s on 16 vCPUs (AMD EPYC).", "r²SCAN single point with band energies (24 atoms, 48 k-points, bands at 22 k-points): 9 s on 4 vCPUs (AMD EPYC).", "r²SCAN+SOC single point with band energies, 3 runs (24 atoms, 48 k-points): from 16 s (bands at 29 k-points) to 50 s (bands at 77 k-points) on 16 vCPUs (Intel Xeon), summing to 1.7 min.", "BoltzTraP2, band interpolation and Boltzmann transport (24 atoms, 3 bands, 116 irreducible k-points): 4 s on 4 vCPUs (AMD EPYC).", "BoltzTraP2, band interpolation and search for valleys (24 atoms, 3 bands, 116 irreducible k-points): 3 s on 4 vCPUs (AMD EPYC).", "Together these used 33 vCPU-minutes."]}}